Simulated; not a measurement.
{"fragment": "CH2", "formula": "CH2", "face": "Ni₂Al₃(10-11)", "about": "Part of a network of reactions for the thermal atomic layer deposition of Ni2Al3 on itself. The slab was cut from the crystal at rev-vdW-DF2's lattice (a = 4.023, c = 4.895 Å), and is 8.5 Å thick, with its lowest 56% of atoms held and Al outermost. In rev-vdW-DF2 it had the lowest surface energy of 27 endings of 9 low-index faces that aren't polar, each in its smallest cell, at chemical potentials midway between those of the film's equilibria with its two neighbouring solids. In rev-vdW-DF2's tests of this slab with Cl, CO and an adatom, a finer k-mesh than the energies' moved an energy of adsorption by up to 0.01 eV (0.9%), a wider cell (where the site was the same) by 0.01 eV (0.9%), and more held layers by 0.04 eV (2.9%), where the percentages are of those energies' mean size.", "method": "Plane-wave PAW DFT. rev-vdW-DF2 made the structures and vibrations, from starts that learned potentials proposed, and r²SCAN+rVV10, optB88-vdW and RPBE are single points on those structures. optB88-vdW is close kin to rev-vdW-DF2, so their agreement shows little, and RPBE has no dispersion, so it binds large fragments too weakly. A star marks what is adsorbed. Each fragment is alone in its cell on a clean face, where a film that grows is crowded and rough. Energies are electronic, with no zero-point energy unless they say so. The slab is Al60Ni30, with its lowest 50 atoms held, in a cell of 1.21 nm² by 25 Å, with a dipole correction. Its k-mesh is 2×2 shifted for structures and 3×3 for energies, which are extrapolated from a Gaussian smearing of 0.2 eV. Each energy had a search for lower electronic states. rev-vdW-DF2's also tested for a magnet, and the other methods have spin only where it found one. Free molecules and solids were relaxed in rev-vdW-DF2 too, in cells and meshes of their own, and each method has one cutoff for them and the slab. Atoms count as bonded within 1.22 times the sum of their covalent radii plus 0.1 Å, and hollows of different stacking aren't told apart. Wavenumbers are with the slab held still, so by the reduced mass the stretch of a bond to one of its atoms is too low, by up to about half where that atom is much the lighter.", "search": "The learned potential PET-MAD relaxed 32 starts, which were made by docking it at random sites. It then tried 16 changes to the lowest. Another learned potential relaxed 96 more starts. DFT relaxed 3 of the proposed structures.", "known_errors": ["Against 9 binding energies of H, O and small molecules on Ru, Rh and Ir, derived from measurements, the mean absolute error was 0.33 eV (29% of the mean size) in rev-vdW-DF2, 0.49 (43%) in r²SCAN+rVV10, 0.33 (29%) in optB88-vdW and 0.29 (25%) in RPBE. In rev-vdW-DF2, all of them were too strong. RPBE's error is mostly that of NH₃ and two alkanes, which it binds too weakly or not at all. In rev-vdW-DF2, 7 differences between them of over 0.2 eV (0.61 on average) were 25% off, and 100% had the right sign. So rev-vdW-DF2 missed our pass mark (0.2 eV and 25%, with differences under 50% off and 85% right in sign). Trends between faces are barely tested. No measured case had a halogen, a precursor or a large ligand, or was on Mo or a compound.", "A random 75 early fragments were searched again, about three times as hard and from another seed. In rev-vdW-DF2 that found a state over 0.1 eV lower (3% of a mean formation energy) in 6 of them, by at most 0.8 eV. The larger ones among them had had about 50 to 65 starts on PET-MAD, where later ones have 112."], "formation_energy_eV": {"reaction": "CH4(g) → CH2* + H2(g)", "rev-vdW-DF2": 0.23, "r²SCAN+rVV10": 0.3, "optB88-vdW": 0.16, "RPBE": 0.48, "range": "0.32 eV, 109% of their mean size (0.14 eV without RPBE)", "signs": "agree"}, "in_rev-vdW-DF2": {"bonded": "C to 2 Al", "bonds_to_the_slab_Å": {"C1–Al(s)": [2.01, 2.02]}, "own_bonds_Å": {"C1–H2": 1.1, "C1–H3": 1.1}, "bader_charge_e": -1.36, "bader_charges_e": {"C1": -1.33, "H2": -0.01, "H3": -0.01}, "work_function_eV": {"clean": 3.87, "with_it": 4.05}, "largest_move_of_a_slab_atom_Å": 0.52, "wavenumbers_cm-1": "164 386 510 563 714 769 1312 2923 2989", "poses_and_their_eV_above_it_on_the_structures_mesh": [["C to 2 Al", 0.0], ["C to 2 Al", 0.19], ["C to 3 Al", 0.41]], "structure_Å": "C1 0.00 0.00 1.80; H2 0.19 -0.88 2.44; H3 -0.16 0.89 2.44; Al(s) -1.32 -0.33 0.31; Al(s) 1.30 0.29 0.28"}, "run_times": ["a search for a fragment's poses with the learned potential PET-MAD (93 atoms): 157 s on 16 vCPUs (Intel Xeon).", "relaxations with a learned potential, and not DFT (93 atoms): 7 s on one shared H100.", "rev-vdW-DF2 relaxation of a slab, 4 runs (90 to 93 atoms): 31 to 95 s each on 16 vCPUs (AMD EPYC).", "rev-vdW-DF2 single point on a slab, with a search for lower electronic states, 3 runs (90 to 93 atoms): 43 to 650 s each on 16 vCPUs (AMD EPYC, Intel Xeon).", "r²SCAN+rVV10 single point on a slab, with a search for lower electronic states, 2 runs (90 to 93 atoms): 135 to 279 s each on 16 vCPUs (AMD EPYC, Intel Xeon).", "optB88-vdW single point on a slab, with a search for lower electronic states, 2 runs (90 to 93 atoms): 32 to 104 s each on 16 vCPUs (AMD EPYC, Intel Xeon).", "RPBE single point on a slab, with a search for lower electronic states, 2 runs (90 to 93 atoms): 34 to 42 s each on 16 vCPUs (AMD EPYC).", "rev-vdW-DF2 force constants of an adsorbate by finite differences in the DFT code (93 atoms): 274 s on 16 vCPUs (AMD EPYC)."]}